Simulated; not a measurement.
{"formula": "VHTe2", "space_group": "R3m", "property": "relaxed structure and formation energy", "method": {"name": "r²SCAN+rVV10", "program": "dft", "known_error": "On layered crystals in our tests, it missed measured formation enthalpies by 0.08 eV per atom and volumes by 1.9% on average. Its competing phases and elements may have used any of our builds. Put on one zero, their energies agreed within 0.13 meV per atom in nine of ten, but about one magnetic run in fifty ended in another state."}, "notes": ["A learned potential took the relaxation's first steps, and DFT finished it. No distortion of lower symmetry was looked for, except any that an order of spins or orbitals brings, so the crystal may be unstable against one.", "The values with spin–orbit coupling rest on a further run, with no atom moved. All the others leave it out.", "The hull is built from a list of measured and predicted phases of these elements, in the same method. Most of those were relaxed by a learned potential and then loosely by DFT, which in a few left the potential's cell as it was.", "In our tests the cohesive energies of 22 transition metals missed by 0.4 eV per atom on average, and a compound carries its elements' errors in proportion.", "The formation energy leaves out zero-point energy, which matters with so much hydrogen.", "A label such as Te1 counts that element's sites, in the structure's order.", "The formation energy is relative to bcc V, H₂ molecules and trigonal Te.", "Our list of phases has no other structure of this formula, so none was compared.", "Without spin–orbit coupling, a narrow gap in r²SCAN+rVV10 of a compound of Sb, Te, Hg or Tl can be too wide as well as too narrow."], "values": {"formation_energy_eV_per_atom": -0.306, "energy_above_hull_meV_per_atom": 105, "cohesive_energy_eV_per_atom": 3.38, "band_gap_eV": 0.87, "gap_is_direct": false, "least_direct_gap_eV": 1.29, "density_g_per_cm3": 6.79, "volume_Å3_per_atom": 18.78, "magnetic_order": "none", "formation_energy_with_spin_orbit_eV_per_atom": -0.302, "band_gap_with_spin_orbit_eV": 0.84, "least_direct_gap_with_spin_orbit_eV": 1.14, "dimensions_of_bonding": 2, "is_polar": true, "nearest_neighbours_Å": {"V–H": 1.99, "H–Te": 2.71, "V–Te": 2.72}, "neighbours": {"V": "3 H at 1.99 Å and 6 Te at 2.72 Å", "H": "3 V at 1.99 Å", "Te1": "3 H at 2.71 Å and 3 V at 2.72 Å", "Te2": "3 V at 2.72 Å"}, "shortest_distances_of_other_pairs_Å": {"V–V": 3.45}, "lowest_mixture_of_other_formulas": [{"formula": "VTe2", "space_group": "Pa-3", "share_of_atoms": 0.75, "formation_energy_eV_per_atom": -0.547, "structure_is_by_analogy": true}, {"formula": "H2", "space_group": "I4/mmm", "share_of_atoms": 0.25, "formation_energy_eV_per_atom": -0.004, "structure_is_from": "the Materials Project"}], "energy_above_that_mixture_meV_per_atom": 105}, "structure": {"cell": {"a": 3.447, "c": 21.906}, "sites": [["V", "3a", 0, 0, 0], ["H", "3a", 0, 0, 0.3331], ["Te", "3a", 0, 0, 0.5821], ["Te", "3a", 0, 0, 0.751]], "relaxed_in": "r²SCAN+rVV10", "before_relaxation": {"source": "a guess, made by putting other elements into a known structure and scaling its cell", "space_group": "R3m", "cell": {"a": 3.472, "c": 22.11}, "sites": [["V", "3a", 0, 0, 0], ["H", "3a", 0, 0, 0.3331], ["Te", "3a", 0, 0, 0.5817], ["Te", "3a", 0, 0, 0.7516]]}}, "notes_on_the_results": {"notes": ["Through its 3 H and 6 Te, V shares faces with 6 V.", "The strongest bonds, judged by their lengths, form layers, and the shortest contact between those is Te–Te at 4.11 Å.", "The relaxed crystal is itself among the listed phases, one from Alexandria.", "No lower state came from starting with parallel or opposed spins.", "The band gap is indirect, from the zone-boundary point k = (0.5, 0, 0.5) to a point near k = (0.2, 0.2, 0). The least direct gap lies at a point near k = (0.2, 0.18, 0). Here k is in the reciprocal axes of the conventional cell."]}, "run_times": {"relaxation_and_ground_state": ["The learned potential PET-OMat, first guess at the structure, which DFT may not use (4 atoms): 10 s on 4 vCPUs (AMD EPYC).", "r²SCAN+rVV10 single point, 4 runs: from 3 s (4 atoms, 100 k-points, light settings) to 11 s (8 atoms, 50 k-points, spin-polarised, light settings) on 4 vCPUs, summing to 31 s.", "r²SCAN+rVV10 relaxation, 2 runs (4 atoms): 13 s (578 k-points, 2 steps) and 18 s (338 k-points, 7 steps) on 4 vCPUs (Intel Xeon).", "r²SCAN+rVV10 single point with band energies, 3 runs (4 atoms, 196 k-points): from 7 s (bands at 96 k-points) to 12 s (bands at 72 k-points) on 4 vCPUs, summing to 28 s.", "r²SCAN+rVV10+SOC single point with band energies (4 atoms, 100 k-points, bands at 12 k-points): 12 s on 4 vCPUs (Intel Xeon).", "Together these used 7.5 vCPU-minutes."]}}